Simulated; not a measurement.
{"formula": "Nb9VO25", "space_group": "I-4", "property": "surface energy and band edges", "of": {"face": "(1 0 0)", "termination": "half a plane of O, with NbO2 at 0.52 Å beneath it as cut"}, "method": {"name": "r²SCAN on a slab, with HSE06 for the band edges that are marked so", "program": "dft", "known_error": "In our tests on ten faces, ionisation energies were on average 0.4 eV off in HSE06 and 0.8 in r²SCAN, and up to 1.1 and 1.7 too low (MgO), and seven faces' affinities 0.3 and 0.4 eV off on average, and up to 0.9 and 1.2; the surface energy is untested."}, "notes": ["The band edges are the crystal's own, and leave out the face's states in the gap.", "The cut leaves half of one plane on each side, and a face that ends in a whole plane can have very different values.", "The cut breaks 13.3 Nb–O (1.95 to 2.32 Å) bonds per nm², for the two new faces together.", "The slab is bare and stoichiometric. A learned potential (PET-OMat) chose its cut and starting positions, from which r²SCAN relaxed it, with its middle held. A reconstruction may have been missed.", "The remaining notes are on the crystal's structure and ground state.", "In our tests on thirteen oxides of pentavalent V, the gap in r²SCAN was from 13% narrower than the measured one to 30% wider, and more often wider."], "caution": "Some of these results are doubtful; see the notes after them.", "values": {"surface_energy_J_per_m2": 0.95, "ionisation_energy_eV": 7.57, "electron_affinity_eV": 5.02, "ionisation_energy_hse06_eV": 8.29, "electron_affinity_hse06_eV": 4.78, "gap_at_face_eV": 2.42, "filled_surface_states_above_valence_top_eV": 0.12, "tensile_surface_stress_averaged_over_directions_N_per_m": 2.6, "outer_atoms_move_out_from_slab_middle_A": {"O": -0.04}}, "structure": {"cell": {"a": 15.79, "c": 3.818}, "sites": [["Nb", "2a", 0, 0, 0], ["Nb", "8g", 0.106, 0.2183, 0.0002], ["Nb", "8g", 0.1161, 0.6752, 0.992], ["V", "2c", 0, 0.5, 0.25], ["O", "2b", 0, 0, 0.5], ["O", "8g", 0.012, 0.7204, 0.9924], ["O", "8g", 0.0515, 0.116, 0.0013], ["O", "8g", 0.055, 0.4271, 0.4894], ["O", "8g", 0.112, 0.2513, 0.4979], ["O", "8g", 0.1473, 0.6584, 0.5012], ["O", "8g", 0.1764, 0.783, 0.0076]], "relaxed_in": "r²SCAN", "starting_structure": "a calculated one from the Materials Project", "slab": {"atoms": 105, "thickness_A": 23.7, "surface_cell": {"a": 3.82, "b": 15.79, "gamma": 90.0}}}, "ground_state": {"method": "r²SCAN", "program": "dft", "energy_above_hull_meV_per_atom": 0, "magnetic_order": "none"}, "notes_on_the_results": {"notes": ["Relaxing moves O atoms by up to 2.0 Å, so the values are of a face that has rearranged, and may no longer end as it was cut.", "The surface stress isn't converged with thickness: a thinner slab gives 2.1 N/m.", "Another cut of this face gives 0.98 J/m²."]}, "run_times": {"this_property": ["The learned potential PET-OMat, first guess at the structure, which DFT may not use (35 atoms): 14 s on 4 vCPUs (AMD EPYC).", "The learned potential PET-OMat, screening and relaxations of candidate slabs, 7 runs: from 11 s (at most 128 atoms) to 7.9 min (at most 200 atoms, 5 faces) on 16 vCPUs, summing to 33 min.", "r²SCAN relaxation in a fixed cell, 7 runs (cell with vacuum): from 53 s (70 atoms, 10 k-points, 8 steps) to 17 min (175 atoms, 20 k-points, 14 steps) on 16 vCPUs (AMD EPYC), summing to 31 min.", "r²SCAN single point, 21 runs: from 15 s (70 atoms, 4 k-points, cell with vacuum) to 11 min (175 atoms, 25 k-points, cell with vacuum) on 16 vCPUs (AMD EPYC), summing to 53 min.", "r²SCAN single point, 4 runs (35 atoms): from 44 s (28 k-points) to 72 s (48 k-points) on 4 vCPUs (AMD EPYC), summing to 3.9 min.", "r²SCAN single point, 2 runs (210 atoms, 25 k-points, cell with vacuum): 9.2 to 10 min each on 32 vCPUs (AMD EPYC).", "r²SCAN single point with band energies, 2 runs (105 atoms, 12 k-points, bands at 21 k-points, cell with vacuum): 2.8 to 3.5 min each on 16 vCPUs (AMD EPYC).", "r²SCAN single point with band energies (35 atoms, 24 k-points, bands at 1 k-point): 25 s on 4 vCPUs (AMD EPYC).", "HSE06 single point with band energies (35 atoms, 24 k-points, bands at 3 k-points): 2.2 min on 16 vCPUs (Intel Xeon).", "HSE06 single point, 3 runs (cell with vacuum): from 1.8 min (70 atoms, 4 k-points) to 11 min (105 atoms, 6 k-points) on 16 vCPUs (AMD EPYC), summing to 15 min.", "Together these used 48 vCPU-hours.", "These runs were for 8 cuts of its faces together."]}}